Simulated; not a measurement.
{"title": "Electromigration barriers: the Ru adatom on Ru2Al3(001)", "crystal": {"formula": "Ru2Al3", "structure": "Os2Al3 type", "space group": "I4/mmm (139)", "r²SCAN conventional cell's edges in Å, and its angles": [3.077, 3.077, 14.286, 90.0, 90.0, 90.0]}, "face": "An ideal cut, bare and relaxed, with no search for a reconstruction or segregation. It has Al outermost. Of this plane's 5 ideal cuts it's the lowest in r²SCAN, at the exact composition. Of the 5 densest lattice planes that were compared, this has the lowest r²SCAN surface energy, as the mean of a cut's two sides. Those cuts are all between whole layers. A face with only part of its top layer wasn't among them, and can be lower.", "method": "Plane-wave PAW DFT, in a periodic slab of 112 atoms, 8.3 Å thick, with its lowest layers held, about 15 Å of vacuum and a dipole correction, at the perfect crystal's lattice at 0 K, with no spin–orbit coupling or zero-point energy. The learned potential PET-MAD proposed the starting structures, and gives none of the values. Structures and vibrations are r²SCAN's, without spin, with 0.25 eV of Gaussian smearing and k-points about 0.26 Å⁻¹ apart. Energies are single points on an interpolated mesh that is twice as fine, extrapolated from 0.15 eV of smearing to none, each with a search for lower electronic and magnetic states at 0.26 Å⁻¹. PBEsol and RPBE take those structures, scaled to their own volumes of the crystal. The smooth cutoff's middle is 450 eV in r²SCAN and 360 eV in the others.", "lab_check": "This method missed its lab check. The main method differed from 11 measured barriers of a metal's own adatom, on faces of Al, Cu, Ir, Rh and W, by 22% on average (9 too high), and gave no value for 1 more. Our limit for passing is 20%. Vacancies, formation energies and compounds' faces are unchecked.", "our_tests": "In r²SCAN, on pure metals, larger slabs moved 47 defects' easiest barriers on average by 5% of their mean size (0.29 eV at most, and 8 by over 10%), their formation energies by 10% (0.22 eV, and 22), and 39 activation energies by 4% (0.28 eV, and 7). Denser k-points moved barriers and activation energies by under 1% on average, and δD's prefactor by up to twofold. Compounds' faces weren't tested so. A search can miss a lower form or route. ", "about": "As this defect travels it carries 1 Ru atom with it. A migration barrier is the highest saddle of the lowest route found on which the defect advances without end, over the lowest form that has the same atoms, which needn't lie on that route. How much it carries depends on its number too, so the activation energy adds its formation energy, with atoms taken from or given to the bulk. That is an effective energy at 300 °C, with the chemical potentials that the bulk's single defects set at the exact composition. δD is its number per area in equilibrium, with its vibrations' entropy, times its diffusion coefficient and an atom's volume, on a terrace with no steps or thermal expansion. Neither δD nor the activation energy is given where it forms for under 0.15 eV in this slab, since a face with so cheap a defect wouldn't stay as it was cut. Rates are from classical harmonic transition-state theory, with the forms in equilibrium with each other, and are poor for barriers under about 0.15 eV. All methods use r²SCAN's vibrations of all the free atoms, in which any mode under 1.0 THz counts as that, but for a saddle's unstable one. Diffusion is that of a walk on the listed hops. A hop with no prefactor of its own takes that of r²SCAN's limiting one, and a form with no vibrations of its own takes the entropy of r²SCAN's lowest. The walk's count of parallel paths can be threefold off. The temperatures stand for a working chip, an accelerated test and the hottest step in making its wiring, at zero pressure. The current's force isn't calculated here. Lengths are in Å, volumes in Å³, charges in e and moments in μB. Bader charges are rough, and are left out where the program found their basins unstable.", "search": {"about": "The potential tried the extra atom's hops, alone and in exchange with a neighbour. The defect could have at most two further misplaced atoms or empty sites, within about 5 Å, and no deeper than 1.6 Å. It sought no saddle over 7 eV. r²SCAN screened the likely hops by single points, and refined the lowest routes by climbing-image elastic bands.", "on the potential": {"forms": 2, "elastic bands": 6}, "in r²SCAN": {"single points": 2, "relaxations": 1, "elastic bands": 1}}, "supercell": [[12.3083, 0.0, 0.0], [0.0, 12.3083, 0.0], [0.0, 0.0, 23.0]], "top layers of the clean face, in r²SCAN": {"Al": {"mean Bader charge": 1.67}, "Ru": {"mean Bader charge": -2.69}}, "forms, with energies over each method's lowest": [{"form": 1, "energy, eV": {"r²SCAN": 0.0, "PBEsol": 0.0, "RPBE": 0.0}, "in r²SCAN": {"parts": [{"part": "Ru adatom", "height over the top": 1.56, "straight beneath": "Ru, 2.9 down", "neighbours": {"Al": "4 at 2.47", "Ru": "1 at 2.95"}, "Bader charge": -2.12}], "structure": {"elements, in order": "Al32Ru16Al32Ru33", "positions": [[1.5385, 1.5385, 7.7581], [0.0, 0.0, 9.3615], [1.5385, 4.6156, 7.7581], [0.0, 3.0771, 9.3615], [1.5385, 7.6927, 7.7581], [0.0, 6.1542, 9.3615], [1.5385, 10.7698, 7.7581], [0.0, 9.2312, 9.3615], [4.6156, 1.5385, 7.7581], [3.0771, 0.0, 9.3615], [4.6156, 4.6156, 7.7581], [3.0771, 3.0771, 9.3615], [4.6156, 7.6927, 7.7581], [3.0771, 6.1542, 9.3615], [4.6156, 10.7698, 7.7581], [3.0771, 9.2312, 9.3615], [7.6927, 1.5385, 7.7581], [6.1542, 0.0, 9.3615], [7.6927, 4.6156, 7.7581], [6.1542, 3.0771, 9.3615], [7.6927, 7.6927, 7.7581], [6.1542, 6.1542, 9.3615], [7.6927, 10.7698, 7.7581], [6.1542, 9.2312, 9.3615], [10.7698, 1.5385, 7.7581], [9.2312, 0.0, 9.3615], [10.7698, 4.6156, 7.7581], [9.2312, 3.0771, 9.3615], [10.7698, 7.6927, 7.7581], [9.2312, 6.1542, 9.3615], [10.7698, 10.7698, 7.7581], [9.2312, 9.2312, 9.3615], [0.0, 0.0, 6.5], [0.0, 3.0771, 6.5], [0.0, 6.1542, 6.5], [0.0, 9.2312, 6.5], [3.0771, 0.0, 6.5], [3.0771, 3.0771, 6.5], [3.0771, 6.1542, 6.5], [3.0771, 9.2312, 6.5], [6.1542, 0.0, 6.5], [6.1542, 3.0771, 6.5], [6.1542, 6.1542, 6.5], [6.1542, 9.2312, 6.5], [9.2312, 0.0, 6.5], [9.2312, 3.0771, 6.5], [9.2312, 6.1542, 6.5], [9.2312, 9.2312, 6.5], [-0.0125, 0.0126, 12.1161], [-0.0035, 3.0745, 12.1166], [0.0105, 3.0658, 14.8353], [-0.0035, 6.1568, 12.1166], [0.0105, 6.1655, 14.8353], [-0.0126, 9.2187, 12.1161], [0.1108, 9.3421, 14.9468], [3.0896, 0.0126, 12.1161], [2.9663, -0.1108, 14.9468], [3.0806, 3.0745, 12.1166], [3.0666, 3.0658, 14.8353], [3.0805, 6.1568, 12.1166], [3.0666, 6.1655, 14.8353], [3.0896, 9.2187, 12.1161], [2.9662, 9.3421, 14.9468], [6.1515, 0.0035, 12.1166], [6.1429, -0.0105, 14.8353], [6.1434, 3.0663, 12.1237], [6.142, 3.0649, 14.8379], [6.1434, 6.1649, 12.1237], [6.1419, 6.1664, 14.8379], [6.1515, 9.2278, 12.1166], [6.1429, 9.2417, 14.8353], [9.2339, 0.0035, 12.1166], [9.2426, -0.0105, 14.8353], [9.242, 3.0664, 12.1237], [9.2434, 3.0649, 14.8379], [9.242, 6.1649, 12.1237], [9.2435, 6.1664, 14.8379], [9.2339, 9.2278, 12.1166], [9.2425, 9.2417, 14.8353], [0.1108, -0.1108, 14.9468], [1.5385, 1.5444, 10.6059], [1.5385, 1.5335, 13.6244], [1.5385, 4.6156, 10.6182], [1.5385, 4.6156, 13.661], [1.5385, 7.6868, 10.6059], [1.5385, 7.6979, 13.6243], [1.5385, 10.7698, 10.5627], [1.5385, 10.7698, 13.4266], [4.6161, 1.5391, 10.6135], [4.5907, 1.5137, 13.6926], [4.6165, 4.6156, 10.6146], [4.6125, 4.6157, 13.6562], [4.6161, 7.6922, 10.6134], [4.5907, 7.7176, 13.6926], [4.6215, 10.7698, 10.6059], [4.6105, 10.7698, 13.6244], [7.6927, 1.5394, 10.6145], [7.6927, 1.5354, 13.6562], [7.6927, 4.6156, 10.621], [7.6927, 4.6156, 13.6687], [7.6927, 7.6918, 10.6146], [7.6927, 7.6958, 13.6563], [7.6927, 10.7698, 10.6182], [7.6927, 10.7698, 13.661], [10.7693, 1.5391, 10.6135], [10.7947, 1.5137, 13.6926], [10.7689, 4.6156, 10.6145], [10.7729, 4.6157, 13.6562], [10.7693, 7.6922, 10.6135], [10.7947, 7.7176, 13.6926], [10.7639, 10.7698, 10.6059], [10.7749, 10.7698, 13.6243], [1.5385, -1.5385, 16.3766]]}}}], "hops, with energies likewise": [{"hop": 1, "from form": 1, "to form": 1, "moves": ["Ru goes 3.08 Å"], "saddle, eV": {"r²SCAN": 1.29, "PBEsol": 1.49, "RPBE": 1.34}, "r²SCAN Vineyard prefactor from form 1, THz": 1.9}], "directions": {"in any direction": {"the hops in one period of r²SCAN's route, each in some orientation and sense": [1], "limiting hop": {"r²SCAN": 1, "PBEsol": 1, "RPBE": 1}, "migration barrier, eV": {"r²SCAN": 1.29, "PBEsol": 1.49, "RPBE": 1.34, "spread": "0.20 eV, or 15% of their mean size"}, "activation energy, with its formation, eV": {"r²SCAN": 3.59, "PBEsol": 3.82, "RPBE": 3.15, "spread": "0.67 eV, or 19% of their mean size"}, "rates": {"r²SCAN unstable mode, i THz": 2.4, "r²SCAN Vineyard prefactor from form 1, in the fixed cell, THz": 1.9, "log10 of the passages over one such saddle each way, per second, over the number of defects in the lowest form": {"100 °C": {"r²SCAN": -5.2, "PBEsol": -7.9, "RPBE": -5.8, "spread": 2.7}, "300 °C": {"r²SCAN": 0.9, "PBEsol": -0.9, "RPBE": 0.5, "spread": 1.8}, "400 °C": {"r²SCAN": 2.6, "PBEsol": 1.1, "RPBE": 2.2, "spread": 1.5}}}, "log10 of the defect's own diffusion coefficient at 300 °C, in cm²/s": {"r²SCAN": -14.1, "PBEsol": -15.9, "RPBE": -14.5}, "log10 of δD, in cm³/s": {"100 °C": {"r²SCAN": -58.4, "PBEsol": -61.6, "RPBE": -52.5, "spread": 9.1}, "300 °C": {"r²SCAN": -41.4, "PBEsol": -43.6, "RPBE": -37.6, "spread": 6.0}, "400 °C": {"r²SCAN": -36.7, "PBEsol": -38.6, "RPBE": -33.5, "spread": 5.1}}, "limiting saddle, in r²SCAN": {"moving atoms": [{"element": "Ru", "off the straight line": 0.09, "neighbours": {"Al": "2 at 2.29", "Ru": "2 at 3.19"}, "Bader charge": -1.29, "moment": 1.18}], "structure": {"elements, in order": "Al32Ru16Al32Ru33", "positions": [[1.5385, 1.5385, 7.7581], [0.0, 0.0, 9.3615], [1.5385, 4.6156, 7.7581], [0.0, 3.0771, 9.3615], [1.5385, 7.6927, 7.7581], [0.0, 6.1542, 9.3615], [1.5385, 10.7698, 7.7581], [0.0, 9.2312, 9.3615], [4.6156, 1.5385, 7.7581], [3.0771, 0.0, 9.3615], [4.6156, 4.6156, 7.7581], [3.0771, 3.0771, 9.3615], [4.6156, 7.6927, 7.7581], [3.0771, 6.1542, 9.3615], [4.6156, 10.7698, 7.7581], [3.0771, 9.2312, 9.3615], [7.6927, 1.5385, 7.7581], [6.1542, 0.0, 9.3615], [7.6927, 4.6156, 7.7581], [6.1542, 3.0771, 9.3615], [7.6927, 7.6927, 7.7581], [6.1542, 6.1542, 9.3615], [7.6927, 10.7698, 7.7581], [6.1542, 9.2312, 9.3615], [10.7698, 1.5385, 7.7581], [9.2312, 0.0, 9.3615], [10.7698, 4.6156, 7.7581], [9.2312, 3.0771, 9.3615], [10.7698, 7.6927, 7.7581], [9.2312, 6.1542, 9.3615], [10.7698, 10.7698, 7.7581], [9.2312, 9.2312, 9.3615], [0.0, 0.0, 6.5], [0.0, 3.0771, 6.5], [0.0, 6.1542, 6.5], [0.0, 9.2312, 6.5], [3.0771, 0.0, 6.5], [3.0771, 3.0771, 6.5], [3.0771, 6.1542, 6.5], [3.0771, 9.2312, 6.5], [6.1542, 0.0, 6.5], [6.1542, 3.0771, 6.5], [6.1542, 6.1542, 6.5], [6.1542, 9.2312, 6.5], [9.2312, 0.0, 6.5], [9.2312, 3.0771, 6.5], [9.2312, 6.1542, 6.5], [9.2312, 9.2312, 6.5], [0.0, 0.0007, 12.1182], [0.0, 3.0889, 12.0955], [0.0, 3.0836, 14.8142], [0.0, 6.1424, 12.0955], [0.0, 6.1476, 14.8142], [0.0, 9.2306, 12.1182], [-0.0001, 9.0864, 14.9172], [3.0643, -0.02, 12.1212], [3.0132, -0.0173, 14.854], [3.0905, 3.0825, 12.1061], [3.0756, 3.0777, 14.8338], [3.0905, 6.1488, 12.1061], [3.0756, 6.1536, 14.8338], [3.0644, 9.2512, 12.1212], [3.0132, 9.2485, 14.854], [6.1542, -0.0013, 12.1222], [6.1541, -0.009, 14.8469], [6.1541, 3.0674, 12.1184], [6.1541, 3.0681, 14.8368], [6.1541, 6.1638, 12.1184], [6.1542, 6.1631, 14.8368], [6.1542, 9.2325, 12.1222], [6.1542, 9.2402, 14.8469], [9.2439, -0.02, 12.1211], [9.2951, -0.0173, 14.8539], [9.2179, 3.0825, 12.106], [9.2327, 3.0776, 14.8338], [9.2178, 6.1487, 12.1061], [9.2327, 6.1536, 14.8338], [9.2439, 9.2512, 12.1212], [9.2951, 9.2485, 14.8539], [-0.0001, 0.1448, 14.9173], [1.5403, 1.5397, 10.6066], [1.5457, 1.5611, 13.6145], [1.5408, 4.6156, 10.6075], [1.545, 4.6156, 13.6467], [1.5403, 7.6916, 10.6066], [1.5458, 7.6701, 13.6145], [1.5397, 10.7698, 10.6124], [1.4926, 10.7698, 13.645], [4.6158, 1.5361, 10.6171], [4.6058, 1.5259, 13.6728], [4.6185, 4.6156, 10.6114], [4.6201, 4.6156, 13.6583], [4.6158, 7.6952, 10.6171], [4.6058, 7.7054, 13.6728], [4.6186, 10.7698, 10.6167], [4.6038, 10.7698, 13.675], [7.6925, 1.5361, 10.6171], [7.7025, 1.5259, 13.6727], [7.6898, 4.6156, 10.6114], [7.6882, 4.6156, 13.6584], [7.6925, 7.6952, 10.6171], [7.7025, 7.7054, 13.6727], [7.6897, 10.7698, 10.6167], [7.7045, 10.7698, 13.675], [10.768, 1.5397, 10.6066], [10.7625, 1.5611, 13.6145], [10.7676, 4.6156, 10.6075], [10.7633, 4.6156, 13.6467], [10.768, 7.6916, 10.6066], [10.7625, 7.6702, 13.6145], [10.7686, 10.7698, 10.6124], [10.8158, 10.7698, 13.6449], [0.0001, -1.5386, 16.4665]]}}}}, "for reference, copper's adatom on (111), calculated alike": {"migration barrier, eV": {"r²SCAN": 0.05, "PBEsol": 0.05, "RPBE": 0.05}, "activation energy, with its formation, eV": {"r²SCAN": 0.94, "PBEsol": 0.99, "RPBE": 0.75}}, "doubts": ["Some of these results are doubtful; see the notes after them."], "notes_on_the_results": {"doubts": ["The search found other magnetic states, lower by up to 0.15 eV in r²SCAN and 0.04 eV in RPBE. Their energies are used, but their structures weren't relaxed again. r²SCAN tends to overstate metals' magnetism.", "Among the single defects, which set the chemical potentials: The search found other magnetic states, lower by up to 0.53 eV in r²SCAN, 0.19 eV in PBEsol and 0.26 eV in RPBE. Their energies are used, but their structures weren't relaxed again. r²SCAN tends to overstate metals' magnetism."]}, "run_times": ["r²SCAN relaxation of the crystal, and its stresses in each functional, in the DFT code (5 atoms): 140 s on 16 vCPUs (AMD EPYC).", "r²SCAN relaxation of the clean face in the DFT code (7 atoms): 10 s on 16 vCPUs (AMD EPYC).", "r²SCAN relaxation (112 atoms): 21 s on 16 vCPUs (AMD EPYC).", "r²SCAN single point, with a search for lower electronic states, in the DFT code (112 atoms): 1,767 s on 16 vCPUs (AMD EPYC).", "PBEsol single point, with a search for lower electronic states, in the DFT code (112 atoms): 242 s on 16 vCPUs (AMD EPYC).", "RPBE single point, with a search for lower electronic states, in the DFT code (112 atoms): 283 s on 16 vCPUs (AMD EPYC).", "r²SCAN vibrations in the DFT code, 3 runs (112 to 113 atoms): 16 to 108 s each on one H200.", "search for forms and paths on a learned potential (113 atoms): 321 s on 16 vCPUs (AMD EPYC).", "r²SCAN single points on proposed structures in the DFT code (113 atoms): 91 s on 16 vCPUs (AMD EPYC).", "r²SCAN relaxation (113 atoms): 13 s on one H200.", "r²SCAN climbing-image elastic band in the DFT code (113 atoms): 24 s on one H200.", "r²SCAN single point, with a search for lower electronic states, in the DFT code, 2 runs (113 atoms): 57 s each on one H200.", "PBEsol single point, with a search for lower electronic states, in the DFT code, 2 runs (113 atoms): 16 to 23 s each on one H200.", "RPBE single point, with a search for lower electronic states, in the DFT code, 2 runs (113 atoms): 17 to 22 s each on one H200."]}